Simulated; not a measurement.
{"formula": "Cs2CrU2S6", "space_group": "C2/m", "property": "relaxed structure and formation energy", "method": {"name": "r²SCAN+rVV10", "program": "dft", "known_error": "On compounds of Pa to Cm in our tests, with or without rVV10, it missed over 50 measured formation enthalpies by 0.07 to 0.08 eV per atom and 147 volumes by 2.2% on average. Its competing phases and elements may have used any of our builds. Put on one zero, their energies agreed within 0.13 meV per atom in nine of ten, but about one magnetic run in fifty ended in another state."}, "notes": ["A learned potential took the relaxation's first steps, and DFT finished it. No distortion of lower symmetry was looked for, except any that an order of spins or orbitals brings, so the crystal may be unstable against one.", "The values with spin–orbit coupling rest on a further run, with no atom moved and the spins started along c. All the others leave it out. With Pa to Cm we haven't tested the coupling's effect on the formation energy against measurement, and it can differ much between functionals and between programs.", "The hull is built from a list of measured and predicted phases of these elements, in the same method. Most of those were relaxed by a learned potential and then loosely by DFT, which in a few left the potential's cell as it was.", "In our tests the cohesive energies of 22 transition metals missed by 0.4 eV per atom on average, and a compound carries its elements' errors in proportion.", "In our tests the cohesive energies of Th to Cm missed by up to 1 eV per atom.", "A label such as S1 counts that element's sites, in the structure's order.", "The formation energy is relative to bcc Cs, antiferromagnetic bcc Cr, α-U and orthorhombic S₈.", "Our list of phases has no other structure of this formula, so none was compared.", "A partly filled 5f shell has several states in r²SCAN, and a calculation can end in one that is up to 0.1 eV per atom above the lowest, with another gap and another ranking of the magnetic orders.", "The moments on uranium are the spins alone, without the orbital moment, which opposes the spin and is usually as large or larger. The real moments on uranium, and their order, may be quite different, or they may vanish.", "Uranium has no stable isotope, so this crystal is radioactive.", "Without a U, r²SCAN+rVV10 can turn an insulating sulfide or selenide with moments into a metal, as r²SCAN did GaV₄S₈ in our tests, though most such metals had no gap in HSE06 either.", "r²SCAN+rVV10 can give a metal moments that are too large, or that the real one lacks, and can choose the wrong order."], "caution": "Some of these results are doubtful; see the notes after them.", "values": {"formation_energy_eV_per_atom": -1.565, "energy_above_hull_meV_per_atom": 56, "cohesive_energy_eV_per_atom": 4.82, "band_gap_eV": 0.0, "states_at_fermi_level_per_eV_per_atom": 0.27, "unenhanced_sommerfeld_coefficient_mJ_per_K2_per_mol_of_atoms": 0.64, "density_g_per_cm3": 5.03, "volume_Å3_per_atom": 29.61, "magnetic_order": "ferromagnetic", "kind_of_order_is_decided_in_this_method": false, "net_moment_μB_per_formula_unit": 8.0, "band_gap_with_spin_orbit_eV": 0.0, "dimensions_of_bonding": 3, "is_polar": false, "nearest_neighbours_Å": {"Cr–S": 2.48, "U–S": 2.7, "Cs–S": 3.46}, "neighbours": {"Cs": "6 S (2 at 3.46, 2 at 3.48 and 2 at 3.50 Å)", "Cr": "6 S (2 at 2.48 and 4 at 2.68 Å) [CrS₆ octahedron, angles 87 to 93°]", "U": "6 S (2 at 2.70, 2 at 2.71 and 2 at 2.72 Å) [US₆ octahedron, angles 82 to 97°]", "S1": "1 Cr at 2.48 Å, 2 U at 2.72 Å and 2 Cs at 3.48 Å", "S2": "1 Cr at 2.68 Å, 2 U at 2.70 and 2.71 Å and 2 Cs at 3.46 and 3.50 Å"}, "shortest_distances_of_other_pairs_Å": {"Cs–Cs": 3.84, "U–U": 3.9, "Cr–U": 3.91}, "lowest_mixture_of_other_formulas": [{"formula": "Cs2U3S6", "space_group": "C2/m", "share_of_atoms": 0.333, "formation_energy_eV_per_atom": -1.802, "structure_is_from": "Alexandria"}, {"formula": "CsCr3S5", "space_group": "C2/m", "share_of_atoms": 0.273, "formation_energy_eV_per_atom": -1.2, "structure_is_by_analogy": true}, {"formula": "Cs2U2S5", "space_group": "Cmce", "share_of_atoms": 0.273, "formation_energy_eV_per_atom": -1.762, "structure_is_from": "Alexandria"}, {"formula": "CsUS2", "space_group": "P6_3/mmc", "share_of_atoms": 0.121, "formation_energy_eV_per_atom": -1.758, "structure_is_from": "Alexandria"}], "energy_above_that_mixture_meV_per_atom": 56}, "structure": {"cell": {"a": 6.772, "b": 11.769, "c": 8.482, "beta": 105.52}, "sites": [["Cs", "4g", 0, 0.1632, 0], ["Cr", "2c", 0, 0, 0.5], ["U", "4h", 0, 0.3324, 0.5], ["S", "4i", 0.2526, 0, 0.3352], ["S", "8j", 0.2265, 0.1645, 0.6797]], "relaxed_in": "r²SCAN+rVV10", "before_relaxation": {"source": "a calculated one from the Alexandria database", "space_group": "C2/m", "cell": {"a": 6.786, "b": 11.749, "c": 8.549, "beta": 105.24}, "sites": [["Cs", "4g", 0, 0.1649, 0], ["Cr", "2c", 0, 0, 0.5], ["U", "4h", 0, 0.3332, 0.5], ["S", "4i", 0.2578, 0, 0.3326], ["S", "8j", 0.2216, 0.1632, 0.6747]]}}, "notes_on_the_results": {"notes": ["The states at the Fermi level are averaged over about 0.1 eV. Its bands overlap so little that this average may be what gives it most of them, so they and the Sommerfeld coefficient are only rough.", "Through its 6 S, Cr shares edges with 6 U. Through its 6 S, U shares edges with 3 Cr and 3 U. That count leaves out Cs.", "The magnetic order is undecided, since the lowest states are too close to rank with confidence.", "The magnetic order is in doubt, since the runs that ranked the orders may have filled the orbitals differently.", "It has no gap, as the valence and conduction bands overlap, by at least 0.03 eV. r²SCAN puts the filled 5f levels of uranium too high and the empty ones too low, which can close a gap, and then makes its magnetic order unreliable.", "With spin–orbit coupling any gap is at most 0.03 eV."]}, "run_times": {"relaxation_and_ground_state": ["The learned potential PET-OMat, first guess at the structure, which DFT may not use (11 atoms): 9 s on 4 vCPUs (Intel Xeon).", "r²SCAN+rVV10 single point (11 atoms, 30 k-points, spin-polarised): 2.6 min on 4 vCPUs (Intel Xeon).", "r²SCAN+rVV10 single point, 3 runs (spin-polarised): from 62 s (11 atoms, 180 k-points, light settings) to 2.4 min (11 atoms, 320 k-points) on 16 vCPUs (Intel Xeon), summing to 5.7 min.", "r²SCAN+rVV10 single point, 2 runs (22 atoms, 147 k-points, spin-polarised): 13 to 14 min each on 32 vCPUs (Intel Xeon).", "r²SCAN+rVV10 relaxation, 3 runs (spin-polarised): from 7.3 min (22 atoms, 75 k-points, 4 steps) to 10 min (22 atoms, 147 k-points, 2 steps) on 16 vCPUs (Intel Xeon), summing to 25 min.", "r²SCAN+rVV10 relaxation (22 atoms, 75 k-points, spin-polarised, 4 steps): 17 min on 32 vCPUs (Intel Xeon).", "r²SCAN+rVV10 single point, 11 runs (spin-polarised): from 17 s (11 atoms, 180 k-points, light settings) to 75 s (22 atoms, 147 k-points) on 16 vCPUs (Intel Xeon), summing to 7.2 min.", "r²SCAN+rVV10 single point with band energies, 4 runs (11 atoms, 320 k-points, spin-polarised): from 1.8 min (bands at 35 k-points) to 3.2 min (bands at 205 k-points) on 16 vCPUs (Intel Xeon), summing to 10 min.", "r²SCAN+rVV10 single point with density of states (11 atoms, 80 k-points, 640-point k-mesh for the density of states, spin-polarised): 93 s on 16 vCPUs (Intel Xeon).", "r²SCAN+rVV10+SOC single point with density of states (11 atoms, 80 k-points, 640-point k-mesh for the density of states): 13 min on 16 vCPUs (Intel Xeon).", "r²SCAN+rVV10+SOC single point with band energies (11 atoms, 80 k-points, bands at 16 k-points): 57 s on 16 vCPUs (Intel Xeon).", "Together these used 41 vCPU-hours."]}}